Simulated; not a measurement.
{"formula": "Cd2TeSe", "space_group": "I-42d", "property": "point defect", "of": {"defect": "Te on Se's site"}, "method": {"name": "HSE06 supercell at one k-point, with the atoms held where r²SCAN+rVV10 left them after a search in PBEsol, and corrected for its size", "program": "VASP 6.6.1, with our DFT code for the band gap and the permittivities, and pydefect 0.10.1 for the correction", "known_error": "This sort of defect wasn't checked systematically, but donors' levels deeper than 0.1 eV were 0.3 eV from measured ones on average, and anion vacancies' 0.5 eV."}, "notes": ["Charges from +2 to −2 were calculated, in a supercell of 48 atoms whose images lie 11.8 Å apart. There, at one mean-value k-point, away from Γ, VASP relaxed 14 defect structures with PBEsol, and then, with r²SCAN+rVV10, the best at each charge that the defect held. A relaxation stops, often at its first step in the second functional, once it is predicted to gain under 4 meV more in the first or 8 meV in the second, and that gain is counted. One that runs out of steps may have up to 50 meV left. The size correction (after Kumagai and Oba) uses a static permittivity of 10.3.", "An electron that might trap itself beside it wasn't sought. Only the nearest neighbours are listed, so longer bonds may be left out.", "The remaining notes are on the crystal's structure and ground state.", "Without spin–orbit coupling, a narrow gap in r²SCAN+rVV10 of a compound of Sb, Te, Hg or Tl can be too wide as well as too narrow.", "With spin–orbit coupling a gap in r²SCAN+rVV10 is usually too narrow, so it needn't be nearer the real one than the gap without."], "structure": {"cell": {"a": 6.308, "c": 12.609}, "sites": [["Cd", "8d", 0.2721, 0.25, 0.125], ["Te", "4a", 0, 0, 0], ["Se", "4b", 0, 0, 0.5]], "relaxed_in": "r²SCAN+rVV10", "starting_structure": "a calculated one from the Alexandria database"}, "values": {"host_band_gap_eV": 1.47, "stable_charges": [0], "transition_levels": []}, "ground_state": {"method": "r²SCAN+rVV10", "program": "our DFT code", "energy_above_hull_meV_per_atom": 7, "magnetic_order": "none"}, "notes_on_the_results": {"notes": ["VASP then ran HSE06 on one of the defect's structures and on the perfect cell, with the atoms held. Those are the states that were stable in r²SCAN or might become so, and the hybrid hasn't tested any other charge. The valence-band top is the perfect cell's highest level, moved by r²SCAN's step from its k-point to the true top, and the gap of 1.5 eV is HSE06's by our DFT code. These values leave out spin–orbit coupling, which narrows the ground state's gap by 0.19 eV.", "The defect is neutral at every Fermi level, with no level found in the gap. No positive state was found to be stable in the gap. No negative state was found to be stable in the gap.", "Counting from the valence-band top, the study from r²SCAN+rVV10's energies, in the same gap, has no level in the gap.", "At a charge of 0, it has 4 Cd at 2.79 Å, where Se had 4 Cd at 2.65 Å."]}, "run_times": {"this_property": ["Our DFT code, r²SCAN single point, 2 runs (8 atoms): 8 s (36 k-points) and 12 s (147 k-points) on 4 vCPUs (AMD EPYC).", "Our DFT code, r²SCAN single point with band energies, 3 runs (8 atoms): from 8 s (75 k-points, bands at 4 k-points) to 13 s (36 k-points, bands at 39 k-points) on 4 vCPUs (AMD EPYC), summing to 30 s.", "Our DFT code, HSE06 single point (8 atoms, 75 k-points): 37 s on 16 vCPUs (AMD EPYC).", "Our DFT code, r²SCAN DFPT Γ-point phonons, permittivity and Born charges with their ground state (8 atoms, 5×5×5 k-mesh, 7×7×7 k-mesh for the density and further k-points of its own for the field's response): 2.1 min on 16 vCPUs (AMD EPYC).", "pydefect, finite-size charge corrections, 13 runs: 2 to 3 s each on 4 vCPUs, summing to 30 s.", "Its runs, timed or not, include those on the perfect crystal, and the semilocal search for the defect's structures."]}}